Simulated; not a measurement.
{"formula": "CoPt0.25Sn0.75F6", "space_group": "R-3", "property": "random alloy", "of": {"alloy": "CoPt1-xSnxF6", "x": 0.75}, "method": {"name": "r²SCAN+U (U = 2.3 eV on Co) on a special quasirandom cell of 128 atoms, at 0 K and without the entropy of mixing; the gap is HSE06's without spin–orbit coupling, from that cell's highest filled level to its lowest empty one", "program": "The DFT code, and icet 4.0 for the arrangement", "known_error": "In our tests on 44 magnetic insulators of 3d metals, HSE06 missed the measured gap, mostly an edge of absorption, by 0.7 eV on average, and was usually too wide."}, "notes": ["The gap is that of one small arrangement, whose outermost levels may lie on a few atoms, so it can differ in a larger cell.", "In our tests two codes' mixing energies differed by up to 1.3 meV per atom, which here would be 0.06 eV in the interaction parameter.", "r²SCAN+U can choose the wrong magnetic order for an end member, or give one to a crystal that really has none.", "Spin–orbit coupling is left out, which may narrow the gap.", "The cell holds only 4 Pt atoms, so it is a rough stand-in for a random alloy.", "The distances are means over each shared site's 6 nearest atoms."], "values": {"band_gap_eV": 3.54, "mixing_energy_meV_per_atom": 0.7, "interaction_parameter_eV_per_shared_site": 0.03, "formation_energy_eV_per_atom": -2.427, "net_spin_moment_μB_per_atom": 0.0, "mean_sizes_of_spin_moments_in_atomic_spheres_μB": {"Co": 2.65}, "density_g_per_cm3": 4.92, "volume_Å3_per_atom": 13.1, "volume_above_vegards_law_percent": -0.3, "mean_nearest_neighbour_distances_Å": {"Pt–F": 1.95, "Sn–F": 1.97}}, "structure": {"cell": {"a": 5.126, "c": 13.819}, "sites": [["Co", "3a", 0, 0, 0], [{"Pt": 0.25, "Sn": 0.75}, "3b", 0, 0, 0.5], ["F", "18f", 0.007, 0.3675, 0.2488]], "relaxed_in": "r²SCAN+U", "starting_structure": "one between the relaxed CoPtF6 and CoSnF6, both begun in the structure of CoPtF6, which is a measured one from the Crystallography Open Database"}, "ground_state": {"method": "r²SCAN+U", "program": "dft", "energy_above_hull_meV_per_atom": 1}, "notes_on_the_results": {"notes": ["The cell's spins were started in the antiferromagnetic order that was found for CoSnF6, with its ions' orbitals filled as in the end members. Another cell, which was started in CoPtF6's order, gave a mixing energy of 0.7 meV per atom, at x = 0.75. No other start was tried, so a lower state may exist, and a real alloy's spins may be disordered. The mixing energy is taken from each end member's own lowest state, which for CoPtF6 is ferromagnetic.", "The structure is the supercell's average, in CoPtF6's symmetry, and the atoms lie up to 0.08 Å from its sites. A learned potential took the relaxation's first steps, and DFT finished it.", "The formation energy is relative to Co's fitted energy, fcc Pt, grey Sn and F₂'s fitted energy."]}, "run_times": {"this_property": ["r²SCAN+U single point, 14 runs: from 5 s (8 atoms, 98 k-points, light settings) to 20 s (8 atoms, 432 k-points, spin-polarised) on 4 vCPUs (AMD EPYC), summing to 2.0 min.", "r²SCAN+U single point, 4 runs (spin-polarised): from 9 s (16 atoms, 64 k-points, light settings) to 28 s (16 atoms, 256 k-points) on 16 vCPUs (AMD EPYC), summing to 70 s.", "r²SCAN+U search for the lowest filling of the orbitals, 5 runs (spin-polarised, light settings): from 5 s to 16 s (both of those: 8 atoms, 3×3×3 k-mesh) on 4 vCPUs (AMD EPYC), summing to 53 s.", "r²SCAN+U relaxation (8 atoms, 98 k-points, spin-polarised, 7 steps): 13 s on 4 vCPUs (AMD EPYC).", "r²SCAN+U single point with band energies, 3 runs (8 atoms, 8×8×8 k-mesh, spin-polarised): from 9 s (bands at 49 k-points) to 14 s (bands at 138 k-points) on 16 vCPUs (AMD EPYC), summing to 32 s.", "r²SCAN+U single point with band energies (8 atoms, 4×4×4 k-mesh, bands at 11 k-points, spin-polarised): 9 s on 4 vCPUs (AMD EPYC).", "r²SCAN+U+SOC single point with band energies (8 atoms, 4×4×4 k-mesh, bands at 11 k-points): 30 s on 4 vCPUs (AMD EPYC).", "The learned potential PET-OMat, first guess at the structure, which DFT may not use (8 atoms): 13 s on 4 vCPUs (Intel Xeon).", "r²SCAN+U single point, 14 runs: from 4 s (8 atoms, 98 k-points, light settings) to 17 s (8 atoms, 392 k-points, spin-polarised) on 4 vCPUs, summing to 2.2 min.", "r²SCAN+U single point, 5 runs (spin-polarised): from 4 s (16 atoms, 54 k-points, light settings) to 18 min (128 atoms, 3×3×3 k-mesh) on 16 vCPUs, summing to 31 min.", "r²SCAN+U relaxation, 2 runs (8 atoms, spin-polarised): 25 s (4×4×4 k-mesh, 6 steps) and 31 s (98 k-points, 7 steps) on 4 vCPUs (Intel Xeon).", "r²SCAN+U relaxation, 2 runs (128 atoms, 8 k-points, spin-polarised, 6 steps): 7.3 to 9.4 min each on 16 vCPUs (Intel Xeon).", "r²SCAN+U single point with band energies, 5 runs (spin-polarised): from 13 s (16 atoms, 196 k-points, bands at 47 k-points) to 31 min (128 atoms, 3×3×3 k-mesh, bands at 33 k-points) on 16 vCPUs (Intel Xeon), summing to 73 min.", "The learned potential PET-OMat, relaxations of the shaken end members, with the choice of their supercell, 2 runs (128 atoms): 40 to 46 s each on 4 vCPUs (AMD EPYC).", "icet and the learned potential PET-OMat, search for a special quasirandom structure, and its relaxation to start DFT from, 2 runs (128 atoms): 54 to 56 s each on 4 vCPUs (AMD EPYC).", "HSE06 single point with band energies (128 atoms, 4 k-points, bands at 1 k-point, spin-polarised): 9.3 min on 32 vCPUs (Intel Xeon).", "Together these used 38 vCPU-hours.", "Of these, the runs added for a random alloy's supercell (methods run: r²SCAN+U, a learned potential, HSE06) used 38 vCPU-hours.", "A calculation may also rest on runs that weren't added for it.", "Its runs, timed or not, include those on its pure end members."]}}